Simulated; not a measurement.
{"formula": "GdScZn4", "space_group": "P6/mmm", "property": "orbital make-up of the electronic states", "method": {"name": "r²SCAN, with Löwdin's projections of the states", "program": "our DFT code", "known_error": "In our tests on 61 crystals, our DFT code and VASP agreed within 0.05 eV on a centre and 1 point on a share nine times in ten, but another choice of orbitals often changes a share by 10 to 60% of itself, and typically moves a centre by 0.1 eV, or by 0.3 for an early metal's d and 0.7 for a metal's p."}, "notes": ["Our DFT code projects the states on free atoms' orbitals, made orthogonal by Löwdin's method, and our own script averages over energy, so counts and shares are approximate.", "A shell's centre is the mean energy of the middle 80% of its filled states, over all its element's atoms, and its marks are the means around their 10% and 90% points. Its count includes its share of the bonds, so a formally empty shell has one too.", "In our tests against measurement (in arXiv:1505.05245 and arXiv:2007.11150), r²SCAN put the d states of Zn and Cd 1.6 to 3.2 eV too high.", "r²SCAN puts Gd's filled 4f states about 3 eV too high, and its empty ones too low.", "Energies are from the Fermi level, and states are counted down to −12 eV, or −17 for Gd 5d, Sc 3d and Zn 3d. A shell may have gaps between its marks, so its centre is a mean and needn't be a level. Weight in a distant band can pull a mark far out, and the centre too.", "Densities of states are of both spins, and are converged to about 5%, except beside narrow peaks and in dips. Those at the Fermi level are averaged over about 0.1 eV, so beside a steep edge they take in its tail.", "The rest of the states lies in shells that aren't named, such as most elements' outer s, or in no orbital, as between the atoms. Most metals' empty p shells aren't projected on, so their neighbours' counts and shares take in part of that weight.", "The d shells of Gd and Sc are wide enough to take in part of the neighbours' states, so their weight in the filled states and at the Fermi level can be too high.", "These states are calculated without spin–orbit coupling, which would split Gd 4f.", "The remaining notes are on the crystal's structure and ground state.", "r²SCAN can choose the wrong magnetic order in a metal."], "structure": {"cell": {"a": 4.355, "c": 6.874}, "sites": [["Gd", "1a", 0, 0, 0], ["Sc", "1b", 0, 0, 0.5], ["Zn", "4h", "1/3", "2/3", 0.2882]], "relaxed_in": "r²SCAN", "starting_structure": "a guess, made by putting other elements into another crystal's structure, and relaxing or resizing it with learned potentials"}, "values": {"filled_shells": {"Gd 5d": {"electrons_per_atom": 2.6, "centre_eV": -1.73, "lower_mark_eV": -5.5, "upper_mark_eV": -0.2}, "Gd 4f": {"electrons_per_atom": 7.0, "centre_eV": -5.49, "lower_mark_eV": -5.5, "upper_mark_eV": -5.5}, "Sc 3d": {"electrons_per_atom": 2.2, "centre_eV": -1.63, "lower_mark_eV": -5.4, "upper_mark_eV": -0.2}, "Zn 3d": {"electrons_per_atom": 9.9, "centre_eV": -7.23, "lower_mark_eV": -7.7, "upper_mark_eV": -6.8}}, "states_at_the_fermi_level_per_eV_per_atom": 0.56, "mean_states_per_eV_per_atom_in_ranges_from_the_fermi_level": {"−1.5 to 0 eV": 0.61, "−0.3 to 0 eV": 0.67, "0 to 0.3 eV": 0.54, "0 to 1.5 eV": 0.53}, "shares_at_the_fermi_level_percent": {"Gd 5d": 36, "Sc 3d": 29, "Zn 3d": 1, "Gd 4f": 1, "the rest": 34}, "states_at_the_fermi_level_per_eV_per_atom_of_its_element": {"Gd 5d": 1.19, "Gd 4f": 0.03, "Sc 3d": 0.95, "Zn 3d": 0.011}}, "ground_state": {"method": "r²SCAN", "program": "our DFT code", "energy_above_hull_meV_per_atom": 0, "magnetic_order": "ferromagnetic"}, "notes_on_the_results": {"notes": ["Within 1.5 eV of the Fermi level the density of states, per eV and atom and averaged over about 0.1 eV, is highest (1.38) at the upper end of that range. Within 1.5 eV of the Fermi level it is lowest (0.34) at the lower end of that range."]}, "run_times": {"this_property": ["Our DFT code, r²SCAN single point with density of states (6 atoms, 500 k-points, 2,890-point k-mesh for the density of states, spin-polarised): 10 s on 16 vCPUs (AMD EPYC)."]}}